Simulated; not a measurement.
{"formula": "AlThI", "space_group": "P-3m1", "property": "band gap", "method": {"name": "HSE06, without phonons or spin–orbit coupling, but for the values that name the coupling", "program": "dft", "known_error": "In our tests HSE06 closed several narrow gaps, of up to 0.3 eV, and an optical one of 0.75 eV. A zero can also be false where the real crystal has a lower symmetry."}, "notes": ["The calculation keeps the crystal's symmetry, so it could miss a gap that needs orbitals or charges to order, or atoms to pair."], "values": {"band_gap_eV": 0.0, "band_gap_with_spin_orbit_eV": 0.0}, "structure": {"cell": {"a": 4.295, "c": 11.745}, "sites": [["Al", "2d", "1/3", "2/3", 0.0039], ["Th", "2c", 0, 0, 0.1728], ["I", "2d", "1/3", "2/3", 0.6434]], "relaxed_in": "r²SCAN+rVV10", "starting_structure": "a calculated one, made by putting other elements into a structure from the Materials Project or the Crystallography Open Database and relaxing it with the learned potential PET-OMat"}, "ground_state": {"method": "r²SCAN+rVV10", "program": "dft", "energy_above_hull_meV_per_atom": 0, "band_gap_eV": 0.0, "band_gap_with_spin_orbit_eV": 0.0, "magnetic_order": "none"}, "notes_on_the_results": {"notes": ["When HSE06 is made self-consistent with spin–orbit coupling, there is still no gap."]}, "run_times": {"this_property": ["HSE06 single point with band energies (6 atoms, 144 k-points, bands at 8 k-points): 30 s on 16 vCPUs (Intel Xeon).", "r²SCAN+SOC single point with band energies (6 atoms, 192 k-points, with a search for the band edges over many further k-points): 12 s on 16 vCPUs (Intel Xeon).", "HSE06+SOC single point with band energies (6 atoms, 144 k-points, bands at 1 k-point): 5.7 min on 16 vCPUs (Intel Xeon).", "r²SCAN single point, 2 runs (6 atoms): 4 s (54 k-points) and 8 s (576 k-points) on 4 vCPUs (AMD EPYC).", "r²SCAN single point with band energies (6 atoms, 243 k-points, bands at 139 k-points): 9 s on 4 vCPUs (AMD EPYC).", "Together these used 1.7 vCPU-hours."]}}